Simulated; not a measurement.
{"formula": "Ca5Ge2P6", "space_group": "Pbam", "property": "elastic stiffness", "method": {"name": "r²SCAN, from the stresses under strains of about 1% with the atoms relaxed, at 0 K", "program": "dft", "known_error": "In our tests of r²SCAN on semiconductors and insulators without moments, the bulk modulus was typically 6% from the measured one (167 crystals), and the shear modulus 4%, mostly too high (57). The strained cells have tetrahedra with Blöchl's correction."}, "notes": ["The constants are the independent ones, in Voigt's notation, with x along a and y in the plane of a and b.", "The first three moduli are a polycrystal's, as Hill's means of Reuss's and Voigt's bounds, and they give the sound speeds and the Debye temperature. The hydrostatic bulk modulus is a single crystal's, in the limit of zero pressure. The minimum conductivity is Cahill's estimate of what vibrations alone would carry in the same solid fully disordered, at high temperature, and isn't the crystal's.", "An elastically stable crystal can still have unstable vibrations."], "caution": "The crystal's structure or ground state is in some doubt; see the notes after the results.", "structure": {"cell": {"a": 10.996, "b": 13.564, "c": 3.9}, "sites": [["Ca", "2a", 0, 0, 0], ["Ca", "4g", 0.071, 0.2481, 0], ["Ca", "4g", 0.161, 0.5073, 0], ["Ge", "4h", 0.1784, 0.7175, 0.5], ["P", "4g", 0.1821, 0.8263, 0], ["P", "4h", 0.0123, 0.6134, 0.5], ["P", "4h", 0.1587, 0.101, 0.5]], "relaxed_in": "r²SCAN", "starting_structure": "a calculated one from the Alexandria database"}, "values": {"bulk_modulus_GPa": 55.8, "shear_modulus_GPa": 34.1, "young_modulus_GPa": 85.0, "poisson_ratio": 0.25, "elastically_stable": true, "elastic_constants_GPa": {"C11": 117, "C12": 22.9, "C13": 18.2, "C22": 116, "C23": 31.4, "C33": 125, "C44": 19.5, "C55": 31.3, "C66": 34.0}, "density_g_per_cm3": 3.03, "hydrostatic_bulk_modulus_GPa": 55.7, "bulk_modulus_bounds_GPa": [55.7, 55.8], "shear_modulus_bounds_GPa": [32.3, 36.0], "universal_anisotropy_index": 0.58, "bulk_over_shear_modulus": 1.63, "young_moduli_along_x_y_z_GPa": [111, 105, 115], "linear_compressibilities_along_x_y_z_per_TPa": [6.56, 5.81, 5.59], "longitudinal_sound_speed_km_per_s": 5.78, "transverse_sound_speed_km_per_s": 3.35, "mean_sound_speed_km_per_s": 3.72, "debye_temperature_K": 393, "minimum_lattice_thermal_conductivity_W_per_m_K": 0.87}, "ground_state": {"method": "r²SCAN", "program": "dft", "energy_above_hull_meV_per_atom": 49, "magnetic_order": "none"}, "notes_on_the_results": {"notes": ["The remaining notes are on the crystal's structure and ground state.", "In r²SCAN, a gap as narrow as this crystal's is often half the real one, or less."]}, "run_times": {"this_property": ["r²SCAN relaxation in a fixed cell for the elastic constants, 7 runs (26 atoms, 595 k-points): from 68 s (3 steps) to 2.0 min (8 steps) on 16 vCPUs (AMD EPYC), summing to 13 min.", "r²SCAN single point for the elastic constants (26 atoms, 595 k-points): 40 s on 16 vCPUs (AMD EPYC).", "Together these used 3.5 vCPU-hours."]}}